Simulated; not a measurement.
{"formula": "MgAl2O4", "space_group": "Imma", "property": "electric field gradients and quadrupole couplings", "method": {"name": "r²SCAN", "program": "dft", "known_error": "In our tests on 74 crystals, 83 quadrupole couplings of various elements lay typically 10% from the measured ones, and within 25% four times in five, though small ones can be far off."}, "notes": ["The gradients are for atoms at rest. Vzz is the tensor's principal value of largest size. A coupling is the size of eQVzz/h, for the isotope's tabulated quadrupole moment Q (Stone, IAEA, INDC(NDS)-0833, 2021). A site's number counts its element's sites in the structure's order.", "The remaining notes are on the crystal's structure and ground state.", "The gap in r²SCAN is typically 20 to 30% too narrow, by our tests."], "caution": "Some of these results are doubtful; see the notes after them.", "values": {"sites": {"Mg": {"Vzz_1e21_V_per_m2": 0.68, "asymmetry": 0.86, "isotope": "25Mg", "quadrupole_coupling_size_MHz": 3.28, "highest_NQR_line_MHz": 0.888}, "Al1": {"Vzz_1e21_V_per_m2": -1.59, "asymmetry": 0.01, "Vzz_axis": "towards a neighbouring O", "isotope": "27Al", "quadrupole_coupling_size_MHz": 5.64, "highest_NQR_line_MHz": 1.69}, "Al2": {"Vzz_1e21_V_per_m2": 0.59, "asymmetry": 0.34, "Vzz_axis": "along a", "isotope": "27Al", "quadrupole_coupling_size_MHz": 2.09, "highest_NQR_line_MHz": 0.613}, "O1": {"Vzz_1e21_V_per_m2": 5.24, "asymmetry": 0.46, "isotope": "17O", "quadrupole_coupling_size_MHz": 3.24, "highest_NQR_line_MHz": 0.936}, "O2": {"Vzz_1e21_V_per_m2": -4.75, "asymmetry": 0.96, "isotope": "17O", "quadrupole_coupling_size_MHz": 2.94, "highest_NQR_line_MHz": 0.783}}}, "structure": {"cell": {"a": 5.65, "b": 5.715, "c": 8.04}, "sites": [["Mg", "4c", 0.25, 0.25, 0.25], ["Al", "4a", 0, 0, 0], ["Al", "4e", 0, 0.25, 0.6345], ["O", "8h", 0, 0.0008, 0.2346], ["O", "8i", 0.2354, 0.25, 0.9966]], "relaxed_in": "r²SCAN", "starting_structure": "a calculated one from the Materials Project"}, "ground_state": {"method": "r²SCAN", "program": "dft", "energy_above_hull_meV_per_atom": 39, "magnetic_order": "none"}, "notes_on_the_results": {"notes": ["By Löwdin's projections, Al1's p orbital along the axis of Vzz holds 0.45 electrons, and the two across it 0.44 each on average; Al2's p orbital along the axis of Vzz holds 0.40 electrons, and the two across it 0.40 each on average. These counts move charge from anions to cations, so they compare only between sites with like neighbours, and to about 0.03 electron. In our tests an imbalance of under 0.2 electron followed the gradient poorly.", "Where the asymmetry is near 1, Vzz's sign and axis say little.", "The remaining notes are on the crystal's structure and ground state.", "The crystal lies 39 meV per atom above another structure of this formula, a measured one (COD 9005807) in space group Fd-3m."]}, "run_times": {"this_property": ["r²SCAN single point with electric field gradients (14 atoms, 300 k-points): 8 s on 4 vCPUs (AMD EPYC).", "r²SCAN single point (14 atoms, 300 k-points): 11 s on 4 vCPUs (AMD EPYC).", "Together these used 76 vCPU-seconds."]}}